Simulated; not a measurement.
{"formula": "Y3InO", "space_group": "P-1", "property": "Bader charges", "method": {"name": "r²SCAN+rVV10, with Bader's analysis of the density", "program": "our DFT code", "known_error": "In our tests on over 100 crystals, our DFT code's and VASP's mean charges of an element differed by 0.01 e in the median, and by about 0.3 e at most, in perchlorates, where our DFT code's match a calculation with all the electrons."}, "notes": ["Sites are numbered by element in the order of the structure's list, and are given only where an element's atoms differ by 0.05 e or more.", "A Bader charge is not an oxidation state: in a salt it's usually smaller, and in an alloy it also counts how the atoms share the space.", "Our own script averages the atoms' charges, and gives any maximum of the density on a bond between two like atoms of a non-metal or metalloid to those atoms."], "caution": "Some of these results are doubtful; see the notes after them.", "structure": {"cell": {"a": 6.416, "b": 6.688, "c": 6.807, "alpha": 92.07, "beta": 116.9, "gamma": 98.52}, "sites": [["Y", "2i", 0.0221, 0.2085, 0.357], ["Y", "2i", 0.1675, 0.3684, 0.9196], ["Y", "2i", 0.4237, 0.8893, 0.2171], ["In", "2i", 0.3978, 0.6221, 0.6065], ["O", "2i", 0.1073, 0.6852, 0.9685]], "relaxed_in": "r²SCAN+rVV10", "starting_structure": "a calculated one from the Alexandria database"}, "values": {"mean_charges_e": null}, "ground_state": {"method": "r²SCAN+rVV10", "program": "our DFT code", "energy_above_hull_meV_per_atom": 73, "magnetic_order": "ferromagnetic", "kind_of_order_is_decided_in_this_method": false}, "notes_on_the_results": {"notes": ["A run for this analysis departs from the ground state's: a moment differs by 0.30 μB. So one of the two isn't converged, or they are in different states. For that reason its figures, which follow, don't count as the crystal's values.", "Bader charges, in e, as each element's mean: Y +1.17, In −2.01 and O −1.51.", "Where an element's atoms differ, their charges by site are: Y1 +1.15, Y2 +1.60 and Y3 +0.77.", "The atoms' regions have mean volumes, in Å³, of: Y 23.5, In 43.2 and O 14.3.", "The remaining notes are on the crystal's structure and ground state.", "The crystal lies 73 meV per atom above another structure of this formula, one built by analogy with a form of Pr₃InO, in space group Pm-3m.", "The magnetic order is undecided, since the lowest states are too close to rank with confidence. DFT often gives a metal weak moments that the real one lacks, so this one's may not be real."]}, "run_times": {"this_property": ["Our DFT code, r²SCAN+rVV10 single point with Bader charges (10 atoms, 384 k-points, spin-polarised): 4.9 min on 16 vCPUs (Intel Xeon)."]}}